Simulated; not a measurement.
{"formula": "NaSrInBr6", "space_group": "P-31c", "property": "relaxed structure and formation energy", "method": {"name": "r²SCAN+rVV10", "program": "dft"}, "notes": ["A learned potential took the relaxation's first steps, and DFT finished it. No distortion of lower symmetry was looked for, except any that an order of spins or orbitals brings, so the crystal may be unstable against one.", "The hull is built from a list of measured and predicted phases of these elements, in the same method. Most of those were relaxed by a learned potential and then loosely by DFT, which in a few left the potential's cell as it was.", "The formation energy is relative to bcc Na, fcc Sr (ferromagnetic in r²SCAN+rVV10, unlike the real metal; the moments lower that metal by about 8 meV per Sr atom), fcc In and solid Br₂.", "Our list of phases has no other structure of this formula, so none was compared.", "The gap of a halide in r²SCAN+rVV10 is typically 25 to 35% too narrow, by our tests."], "values": {"formation_energy_eV_per_atom": -1.615, "energy_above_hull_meV_per_atom": 40, "cohesive_energy_eV_per_atom": 3.24, "band_gap_eV": 3.01, "gap_is_direct": true, "least_direct_gap_eV": 3.01, "density_g_per_cm3": 4.04, "volume_Å3_per_atom": 32.16, "magnetic_order": "none", "dimensions_of_bonding": 3, "is_polar": false, "nearest_neighbours_Å": {"In–Br": 2.7, "Na–Br": 2.98, "Sr–Br": 3.03}, "neighbours": {"Na": "6 Br at 2.98 Å [NaBr₆ octahedron, angles 85 to 95°]", "Sr": "6 Br at 3.03 Å [SrBr₆ octahedron, angles 79 to 95°]", "In": "6 Br at 2.70 Å [InBr₆ octahedron]", "Br": "1 In at 2.70 Å, 1 Na at 2.98 Å and 1 Sr at 3.03 Å"}, "lowest_mixture_of_other_formulas": [{"formula": "InBr3", "space_group": "C2/m", "share_of_atoms": 0.444, "formation_energy_eV_per_atom": -1.007, "structure_is_from": "the Materials Project"}, {"formula": "SrBr2", "space_group": "P4/n", "share_of_atoms": 0.333, "formation_energy_eV_per_atom": -2.424, "structure_is_from": "the Materials Project"}, {"formula": "NaBr", "space_group": "Fm-3m", "share_of_atoms": 0.222, "formation_energy_eV_per_atom": -1.8, "structure_is_from": "the Materials Project"}], "energy_above_that_mixture_meV_per_atom": 40}, "structure": {"cell": {"a": 7.293, "c": 12.569}, "sites": [["Na", "2b", 0, 0, 0], ["Sr", "2c", "1/3", "2/3", 0.25], ["In", "2d", "2/3", "1/3", 0.25], ["Br", "12i", 0.036, 0.3644, 0.6246]], "relaxed_in": "r²SCAN+rVV10", "before_relaxation": {"source": "a calculated one from the Alexandria database", "space_group": "P-31c", "cell": {"a": 7.443, "c": 13.054}, "sites": [["Na", "2b", 0, 0, 0], ["Sr", "2c", "1/3", "2/3", 0.25], ["In", "2d", "2/3", "1/3", 0.25], ["Br", "12i", 0.035, 0.3681, 0.6281]]}}, "notes_on_the_results": {"notes": ["Through its 6 Br, Na shares corners with 6 Sr and 6 In. Through its 6 Br, Sr shares edges with 3 In, and corners with 6 Na. Through its 6 Br, In shares edges with 3 Sr, and corners with 6 Na.", "No moments survive from a start with parallel spins.", "The band gap is direct, at Γ."], "on_the_method": {"known_error": "On compounds with a large volume per atom in our tests, it missed measured formation enthalpies by 0.06 eV per atom and volumes by 1.7% on average. Its competing phases and elements may have used any of our builds. Put on one zero, their energies agreed within 0.13 meV per atom in nine of ten, but about one magnetic run in fifty ended in another state."}}, "run_times": {"relaxation_and_ground_state": ["The learned potential PET-MAD, first guess at the structure, which DFT may not use (18 atoms): 11 s on 4 vCPUs (Intel Xeon).", "r²SCAN+rVV10 single point, 2 runs (18 atoms): 7 s (75 k-points) and 9 s (32 k-points, spin-polarised) on 16 vCPUs (Intel Xeon).", "r²SCAN+rVV10 relaxation (18 atoms, 32 k-points, 5 steps): 17 s on 16 vCPUs (Intel Xeon).", "r²SCAN+rVV10 single point with band energies (18 atoms, 32 k-points, bands at 24 k-points): 11 s on 16 vCPUs (Intel Xeon).", "r²SCAN+rVV10 single point with band energies (18 atoms, 32 k-points, bands at 4 k-points): 17 s on 4 vCPUs (Intel Xeon).", "Together these used 14 vCPU-minutes."]}}